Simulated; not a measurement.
{"property": "migration barrier, by several methods", "host": "BAs", "host_structure": "zinc-blende", "defect": "interstitial S", "charge": 0, "unpaired_electrons": 0, "definition": "The highest point of the lowest path that was found on which the guest can travel without end in at least one direction, counted from the defect's lowest form (a form is a relaxed local minimum), at a fixed charge and spin. As for diffusion in equilibrium, the path needn't pass through that form, though a guest that starts there has to get out of it first. The guest may take a host atom's site while that atom stays beside it (within 3.3 Å for the lowest form, unless the path has a lower one, and about 4.7 Å on the way, or 0.3 Å more in the larger cell). It leaves out the energy to form the defect, and any trapping at others. That path is r²SCAN's, for travel in all three dimensions. A rough first look in r²SCAN tried the charges +2, 0 and −2, and set aside −2, for which it had no lowest form that held its carriers. This one was taken as the lowest of the rest over part of the gap. It needn't be the stable one at a given Fermi level.", "in_every_method": "The structures are r²SCAN's, in fixed supercells on the host's r²SCAN lattice, and the other methods' values are at those. A method shares the doubts of those that it builds on. There is no zero-point, thermal or spin–orbit term, and the two functionals have no added dispersion term. The values are for supercells with no spin polarisation, and a state with opposite moments on two parts of the defect can be lower.", "check_against_measurements": "Only the two functionals were set against measurements of anything like this defect. The search can miss a lower form or path, which no later method would mend, and a measured barrier can include trapping or be along a harder direction.", "methods": [{"method": "r²SCAN", "program": "dft", "how": "Plane-wave PAW DFT, on the host's r²SCAN lattice, with the supercell fixed and all atoms free. Forms were relaxed from many starts and joined by climbing-image elastic bands, in r²SCAN at 420 eV, in 64 sites with 2×2×2 k-points. The search then went on from its low forms and hops in 216 sites with one mean-value k-point. In all it took 66 relaxations and 44 bands in r²SCAN. r²SCAN's barrier is from single points on the deciding structures, at 520 eV with 2×2×2 k-points. Those runs were made earlier, and aren't among the times below.", "known_error": "It missed 10 loosely measured barriers of interstitials, most in nitrides, by 0.43 eV on average (at worst 1.15 too low).", "barrier_eV": 1.01}, {"method": "HSE06", "program": "dft", "how": "r²SCAN's value, plus the change from r²SCAN to HSE06 in self-consistent single points, in 64 sites at 520 eV with 2×2×2 k-points.", "known_error": "With its own structures it did about as well as r²SCAN on those.", "barrier_eV": 1.17}, {"method": "RPA+ on r²SCAN's orbitals", "program": "dft", "how": "r²SCAN's value, plus the change from r²SCAN to exact exchange with random-phase correlation and a local short-range correction, evaluated once on r²SCAN's orbitals. That is for the whole cell of 64 sites at 500 eV, without the cores' correlation, at the one k-point (½, ½, 0).", "known_error": "It wasn't checked on this sort of defect, and was no nearer than r²SCAN to other guests' measured barriers. Another k-point moved its change by up to 0.24 eV in a test with a small gap, and by 0.03 or less in four others.", "doubts": ["Some of these results are doubtful; see the notes after them."], "barrier_eV": 1.09, "each_run_with_its_scf": ["12.1 minutes on 32 vCPUs, with 18 GiB", "12.3 minutes on 32 vCPUs, with 18 GiB"], "notes_on_the_results": {"doubts": ["r²SCAN's gap at that k-point is only 0.44 eV in one structure, and the RPA is unsure at small gaps."]}}, {"method": "RPA+ on HSE06's orbitals", "program": "dft", "how": "HSE06's value, plus the change from HSE06 to exact exchange with random-phase correlation and a local short-range correction, evaluated once on HSE06's orbitals. That is for the whole cell of 64 sites at 500 eV, without the cores' correlation, at the one k-point (½, ½, 0).", "known_error": "It wasn't checked on this sort of defect, and was no nearer than r²SCAN to other guests' measured barriers. Other k-points moved its change by up to 0.05 eV in five hops in Si and Ge.", "barrier_eV": 1.11, "each_run_with_its_scf": ["15.7 minutes on 32 vCPUs, with 21 GiB", "17.4 minutes on 32 vCPUs, with 21 GiB"]}, {"method": "CCSD(T) embedded in RPA+", "program": "dft", "how": "The value in RPA+ on HSE06's orbitals, plus the change when coupled cluster with singles, doubles and perturbative triples replaces it for 78 electrons on and around 1 S, 4 B and 4 As, in the same cell and at the same k-point. It keeps about 8 to 11 virtual natural orbitals for each occupied one, with an MP2 correction for more. The rest of the crystal stays in RPA+.", "known_error": "It wasn't checked on this sort of defect, and was no nearer than r²SCAN to other guests' measured barriers. A larger region or more virtual orbitals moved it by up to 0.03 eV in five simple closed-shell hops.", "doubts": ["Some of these results are doubtful; see the notes after them."], "barrier_eV": 1.12, "each_run_with_its_scf_and_rpa": ["64.2 minutes on 32 vCPUs, with 39 GiB", "62.2 minutes on 32 vCPUs, with 39 GiB"], "notes_on_the_results": {"doubts": ["The region's orbitals weren't clearly set apart from the rest in both structures, so the two regions may not be alike."]}}], "warnings_in_those_runs": {"correlation_precision": "With these settings, the correlated method runs partly below double precision."}, "structures": {"about": "r²SCAN's places in the smaller cell, in Å, of the atoms near the change, at the minimum and then at the saddle, where like atoms are paired by nearness. The saddle needn't lie beside the minimum, so the arrows needn't show a single hop, and an atom's periodic image may be nearer to the guest than the place that is shown. A star marks CCSD(T)'s region.", "unit_cell_ang": [[4.784, 0.0, 0.0], [0.0, 4.784, 0.0], [0.0, 0.0, 4.784]], "supercell_ang": [[0.0, 0.0, 9.568], [9.568, 0.0, 0.0], [0.0, 9.568, 0.0]], "atoms": ["S* 0.00 0.00 0.00 → 0.01 -0.05 -0.46", "B* -1.48 -0.22 -0.92 → -1.69 0.09 -0.60", "As* -0.06 -1.31 -2.03 → 0.26 -1.48 -2.17", "As* -2.41 1.27 -1.85 → -2.50 1.34 -1.86", "As* -2.52 -1.20 0.53 → -2.55 -1.16 0.64", "B* -1.25 -2.44 -3.13 → -1.23 -2.41 -3.09", "B* 1.17 0.06 -3.01 → 1.27 0.03 -3.10", "As* 0.34 1.76 1.00 → 0.26 1.65 0.96", "B* 1.20 -2.33 -0.64 → 1.30 -2.42 -0.66", "B 1.38 0.15 1.98 → 1.30 0.15 1.90", "As 2.43 -1.11 0.61 → 2.40 -1.11 0.59", "B 1.30 2.64 -0.57 → 1.27 2.58 -0.55", "As 0.02 -3.54 -4.24 → 0.01 -3.54 -4.24", "B -3.60 0.07 -3.01 → -3.62 0.07 -3.02", "As 2.35 1.27 -1.75 → 2.37 1.27 -1.78", "As 2.41 -1.10 -4.19 → 2.46 -1.12 -4.25", "B -3.66 -2.37 -0.63 → -3.64 -2.34 -0.62", "As 2.42 -3.52 -1.80 → 2.48 -3.57 -1.82", "B -3.56 2.46 -0.60 → -3.62 2.50 -0.59", "B -1.19 -2.27 1.75 → -1.17 -2.27 1.75", "B -3.59 0.08 1.77 → -3.64 0.10 1.82", "As 0.03 -1.07 2.98 → 0.02 -1.08 2.97", "As -2.40 -1.13 -4.22 → -2.39 -1.11 -4.21", "As -2.42 -3.54 -1.82 → -2.40 -3.52 -1.80"]}, "run_times": ["r²SCAN single point, in the DFT code, 2 runs (65 atoms): 15 s each on 16 vCPUs (AMD EPYC).", "HSE06 single point, in the DFT code, 2 runs (65 atoms): 72 to 73 s each on 16 vCPUs (AMD EPYC).", "RPA+ single point on r²SCAN's orbitals, in the DFT code, 2 runs (65 atoms): 728 to 742 s each on 32 vCPUs (AMD EPYC).", "RPA+ single point on HSE06's orbitals, in the DFT code, 2 runs (65 atoms): 942 to 1,044 s each on 32 vCPUs (AMD EPYC).", "CCSD(T) within RPA+ single point on HSE06's orbitals, in the DFT code, 2 runs (65 atoms): 3,732 to 3,855 s each on 32 vCPUs (AMD EPYC)."]}